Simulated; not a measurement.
{"formula": "Sr3BiN", "space_group": "P6_3/mmc", "property": "lattice thermal conductivity", "of": {"temperature_K": 300}, "method": {"name": "the phonons' Boltzmann equation with three-phonon, four-phonon and isotope scattering, and wave-like tunnelling between branches, on forces from r²SCAN+rVV10", "program": "The DFT code, phono3py 4.13 and FourPhonon 1.3, with our own scripts for the force constants", "known_error": "In our test of r²SCAN near 300 K on 44 crystals that are bonded in three dimensions, it lay typically 13% above single crystals' measured values and 50% above polycrystals', and one in ten was off by a factor of 2."}, "notes": ["The crystal is taken as perfectly ordered, and any mixing of its elements on one kind of site, as in a solid solution, would usually lower the conductivity, and greatly if their masses differ widely.", "The conductivity is a mean over directions, for the perfect lattice as it is at 0 K, whether or not that survives to this temperature.", "The force constants were fitted to the forces in 68 randomly displaced supercells, with Born charges found by perturbation theory with r²SCAN.", "The strongest bonds set the cubic forces' share, which says little of a loosely held atom.", "The carriers' medians are weighted by the heat that each mode carries, and that of the free path needn't be the product of the other two. These medians follow whichever modes still carry the heat, so more scattering can raise them.", "The carriers' speed along a direction is only its part that way, and the figures that name no direction are of the mean.", "Branches are counted from the lowest at each wavevector.", "The phonons' mesh has 891 wavevectors, and a listed mode's share of the heat is that of all its equivalent wavevectors together. The modes nearest Γ also stand for the longer waves that the mesh misses, so their shares, and those of the lowest frequencies, depend on the mesh.", "Tunnelling between branches is in the conductivity, and is left out of the shares of the heat and of the medians.", "Wavevectors q are in the reciprocal axes of the conventional cell.", "The vibrations are calculated without spin–orbit coupling, which can shift them with such heavy atoms.", "The remaining notes are on the crystal's structure and ground state.", "Without spin–orbit coupling, the gap in r²SCAN+rVV10 of a compound of Pb, Bi or Po can be far wider than the real one, as it is in PbTe and Bi₂Te₃.", "With spin–orbit coupling a gap in r²SCAN+rVV10 is usually too narrow, so it needn't be nearer the real one than the gap without."], "caution": "Some of these results are doubtful; see the notes after them.", "values": {"conductivity_W_per_m_K": 3.3, "conductivity_by_axis_W_per_m_K": {"a": 1.7, "b": 1.7, "c": 6.4}, "isotopically_pure_conductivity_W_per_m_K": 3.3, "conductivity_in_100_nm_grains_W_per_m_K": 2.7, "conductivity_by_axis_within_one_100_nm_grain_W_per_m_K": {"a": 1.3, "b": 1.3, "c": 5.5}, "frequency_below_which_heat_is_carried_in_100_nm_grains_cm-1": {"50%": 63, "90%": 191}, "percent_of_heat_by_the_lowest_three_branches_in_100_nm_grains": 38, "lattice_thermal_diffusivity_mm2_per_s": 2.5, "isochoric_heat_capacity_MJ_per_m3_K": 1.33, "heat_carriers": {"median_free_path_nm": 17, "median_speed_km_per_s": 2.2, "median_lifetime_ps": 6.5, "percent_of_heat_capacity_that_carries_half_the_heat": 4.2}, "heat_carriers_along_the_best_direction": {"median_speed_km_per_s": 2.4, "median_lifetime_ps": 5.2, "percent_of_heat_capacity_that_carries_half_the_heat": 3.2}, "heat_carriers_along_the_worst_direction": {"median_speed_km_per_s": 1.4, "median_lifetime_ps": 13, "percent_of_heat_capacity_that_carries_half_the_heat": 0.7}, "frequency_below_which_heat_is_carried_cm-1": {"50%": 52, "90%": 156}, "percent_of_heat_by_frequency_cm-1": {"0 to 50": 46, "50 to 100": 26, "100 to 150": 17, "150 to 200": 3, "200 to 250": 0, "250 to 300": 0, "300 to 350": 3, "350 to 400": 4, "over 400": 1}, "percent_of_heat_by_branch": {"1": 18, "2": 14, "3": 14, "4": 5, "5": 3, "6": 4, "7 to 30": 43}, "modes_that_carry_the_most_heat": [{"branch": 3, "at": "q = (1/9, 0, 0)", "equivalent_wavevectors": 6, "frequency_cm-1": 21, "speed_km_per_s": 3.5, "lifetime_ps": 48, "percent_of_heat": 3.5}, {"branch": 2, "at": "q = (1/9, 0, 1/11)", "equivalent_wavevectors": 12, "frequency_cm-1": 19, "speed_km_per_s": 2.5, "lifetime_ps": 44, "percent_of_heat": 2.8}, {"branch": 1, "at": "q = (2/9, 1/9, 1/11)", "equivalent_wavevectors": 24, "frequency_cm-1": 25, "speed_km_per_s": 3.4, "lifetime_ps": 10, "percent_of_heat": 1.8}, {"branch": 1, "at": "q = (1/3, 1/9, 1/11)", "equivalent_wavevectors": 24, "frequency_cm-1": 27, "speed_km_per_s": 3.9, "lifetime_ps": 8.5, "percent_of_heat": 1.7}, {"branch": 2, "at": "q = (1/9, 0, 0)", "equivalent_wavevectors": 6, "frequency_cm-1": 13, "speed_km_per_s": 2.2, "lifetime_ps": 62, "percent_of_heat": 1.7}, {"branch": 1, "at": "q = (1/3, 2/9, 1/11)", "equivalent_wavevectors": 24, "frequency_cm-1": 27, "speed_km_per_s": 4.1, "lifetime_ps": 7.2, "percent_of_heat": 1.6}, {"branch": 3, "at": "q = (1/9, 0, 1/11)", "equivalent_wavevectors": 12, "frequency_cm-1": 23, "speed_km_per_s": 2.9, "lifetime_ps": 21, "percent_of_heat": 1.6}, {"branch": 1, "at": "q = (1/9, 1/9, 1/11)", "equivalent_wavevectors": 12, "frequency_cm-1": 22, "speed_km_per_s": 3.2, "lifetime_ps": 18, "percent_of_heat": 1.6}], "heat_capacity_weighted_anharmonic_linewidth_percent_of_frequency": 2.4, "cubic_forces_at_classical_thermal_displacements_percent_of_harmonic": 15, "four_phonon_percent_of_heat_carrying_phonons_scattering": 13, "tunnelling_percent_of_conductivity": 5}, "structure": {"cell": {"a": 7.279, "c": 6.34}, "sites": [["Sr", "6h", 0.8455, 0.691, 0.25], ["Bi", "2c", "1/3", "2/3", 0.25], ["N", "2a", 0, 0, 0]], "relaxed_in": "r²SCAN+rVV10", "starting_structure": "a calculated one from the Alexandria database"}, "ground_state": {"method": "r²SCAN+rVV10", "program": "dft", "energy_above_hull_meV_per_atom": 19, "magnetic_order": "none"}, "notes_on_the_results": {"notes": ["The conductivity would be 18% higher without four-phonon scattering, and 6% lower in the relaxation-time approximation.", "Our own correction for the longest sound waves, which phono3py's mesh samples poorly, gives 5% of the conductivity.", "The grains' walls are taken to scatter every phonon. The conductivity in grains includes 0.16 W/(m K) of tunnelling, which was calculated again with the walls' scattering added to the modes' widths. The values by axis within one grain include tunnelling.", "Tunnelling isn't calculated again for the mean values without four-phonon scattering and with one isotope of each element, but is held at 0.16 W/(m K).", "By the fitted force constants, the lowest optical mode at Γ is 47 cm⁻¹, moving the atoms mostly along c, with 57% of its kinetic energy on Bi and 42% on Sr; and the lowest mode of the waves that double the cell, at M, is 15 cm⁻¹, moving the atoms mostly along c, with 94% of its kinetic energy on Sr. Under 40 cm⁻¹ the fit can be off by tens of cm⁻¹, and can hide a weak instability. A mode can be low because its atoms are heavy, so these shares needn't show which atom is held most loosely.", "A separate calculation of its harmonic spectrum, by frozen waves, found no imaginary mode at its own wavevectors.", "The remaining notes are on the crystal's structure and ground state.", "The crystal lies 19 meV per atom above another structure of this formula, one from the Materials Project in space group Pm-3m."]}, "run_times": {"this_property": ["Drawing of randomly displaced supercells: 1 s on 4 vCPUs (AMD EPYC).", "r²SCAN+rVV10 single point, 72 runs: from 7 s (50 atoms, 4 k-points) to 28 s (50 atoms, 12 k-points) on 16 vCPUs (AMD EPYC), summing to 17 min.", "r²SCAN DFPT permittivity and Born charges with their ground state (10 atoms, 150 k-points, further k-points of its own for the field's response): 84 s on 16 vCPUs (AMD EPYC).", "phono3py and FourPhonon, phonon Boltzmann transport with three-phonon scattering and randomly sampled four-phonon processes, after a fit of force constants to given forces (10 atoms, 891 three-phonon q-points): 2.5 min on 16 vCPUs (AMD EPYC).", "Together these used 5.6 vCPU-hours."]}}